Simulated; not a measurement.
{"formula": "TlI", "space_group": "Pm-3m", "property": "relaxed structure and ground state", "method": {"name": "revPBE", "program": "dft", "in_general": "The crystal is relaxed with density functional theory in a plane-wave PAW code, using revPBE, a GGA functional, with spin. DFT starts from a learned potential's guess (PET-MAD or PET-OMat) where that lies near the starting structure, and from the starting structure too where the guess goes far. A few collinear magnetic orders are tried wherever a moment survives, and the relaxation keeps the starting symmetry unless such an order lowers it. All this is at 0 K, for perfectly ordered crystals, without zero-point energy, spin–orbit coupling, a Hubbard U or long-range dispersion forces.", "caveats": ["Spin–orbit coupling, which is left out, may narrow this gap. In our tests on 202 insulators with thallium, pooled over methods from PBE and r²SCAN to hybrids and G₀W₀, it took 0.15 eV off the gap in the median, and up to 1.0."]}, "values": {"volume_Å3_per_atom": 42.52, "density_g_per_cm3": 6.47, "formation_energy_eV_per_atom": -0.644, "band_gap_eV": 2.13, "least_direct_gap_eV": 2.34, "magnetic_order": "none"}, "structure": {"cell": {"a": 4.398}, "sites": [["Tl", "1a", 0, 0, 0], ["I", "1b", 0.5, 0.5, 0.5]], "relaxed_in": "revPBE", "starting_structure": "a calculated one from the Materials Project", "before_relaxation": {"space_group": "Pm-3m", "cell": {"a": 4.238}, "sites": [["Tl", "1a", 0, 0, 0], ["I", "1b", 0.5, 0.5, 0.5]]}}, "notes_on_the_results": {"notes": ["Relaxed TlI: space group Pm-3m, 2 atoms in the primitive cell, 42.52 Å³ per atom, 6.47 g/cm³", "Neighbours: Tl has 8 I at 3.81 Å [TlI₈ cube]. I has 8 Tl at 3.81 Å.", "Formation energy: −0.644 eV per atom, from hcp Tl (space group P6_3/mmc) and solid I₂ (space group Cmce).", "Magnetism: no moments survive from a start with parallel spins.", "Band gap (revPBE): 2.13 eV, indirect, from a point near k = (0.17, 0.17, 0.17) to R. The least direct gap is 2.34 eV, at X. Spin–orbit coupling, which is left out, may narrow this gap. In our tests on 202 insulators with thallium, pooled over methods from PBE and r²SCAN to hybrids and G₀W₀, it took 0.15 eV off the gap in the median, and up to 1.0. Here k is in the reciprocal axes of the conventional cell."]}, "run_times": {"this_calculation": ["revPBE single point (2 atoms, 108 k-points, spin-polarised): 4 s on 4 vCPUs (Intel Xeon).", "revPBE relaxation, 2 runs (2 atoms): 5 s (500 k-points, 4 steps) and 8 s (108 k-points, 8 steps) on 4 vCPUs (Intel Xeon).", "revPBE single point with band energies, 2 runs (2 atoms, 108 k-points): 3 s (bands at 49 k-points) and 3 s (bands at 25 k-points) on 4 vCPUs (Intel Xeon).", "Together these used 92 vCPU-seconds."]}}